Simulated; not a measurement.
{"title": "On ZnF₂(110), one Zn atom takes 2 CF₃COO in exchange for the surface's halide", "sort": "ligand exchange", "process": "A model of a step in thermal atomic layer etching. Materials and reagents are varied systematically, so this pair needn't be a known or workable etch.", "surface": "ZnF₂(110). The reacting atom is one of the top Zn atoms, chosen for its low coordination. It starts with 5 F as neighbours, of which no F is terminal.", "notation": "Each energy is that of its equation's right side less the left, so it's negative where energy is released. What isn't in square brackets is a gas.", "series": [{"series": "On fluorides and fluorinated surfaces, a metal atom takes 2 CF₃COO in exchange for the surface's halide", "what_changes": "the surface", "here": "ZnF₂(110)"}, {"series": "On ZnF₂(110), one Zn atom takes 2 of an anionic ligand in exchange for the surface's halide", "what_changes": "the ligand", "here": "CF₃COO"}, {"series": "On ZnF₂(110), one Zn atom takes one CF₃COO after another", "what_changes": "their number", "here": 2}, {"series": "On fluorides and fluorinated surfaces, a metal atom takes as many CF₃COO as its valence", "what_changes": "the surface", "here": "ZnF₂(110)"}], "method": {"slab": "The slab was cut from the crystal, at r²SCAN+rVV10's lattice, as a stoichiometric and nonpolar one whose ending the learned potential PET-MAD chose. Both its sides were relaxed in r²SCAN+rVV10 before its lowest atoms were held. For this record DFT relaxed all but the 40 held atoms of the slab's 144 (Zn₄₈F₉₆), in a periodic cell of 13.24 by 14.13 Å at 62° (1.65 nm²) that is 30 Å high.", "dft": "Plane-wave PAW DFT in our DFT code, with a cutoff of 570 eV (around which the plane waves fade out), the Γ point alone, Gaussian smearing of 0.02 eV and a dipole correction. Each gas is one molecule in a box, at the same cutoff. Structures were converged on r²SCAN+rVV10's own forces, to 0.03 eV/Å unless a doubt says otherwise, by our optimiser, in which a learned potential only chooses the next point. Each energy is then a single point with a search for lower electronic states, magnetic ones included. The values in HSE06-D3(BJ), rev-vdW-DF2, RPBE and ωB97M-V are such single points on r²SCAN+rVV10's structures, and not those methods' own minima or saddles. RPBE has no dispersion term, so can put a state that dispersion binds, as it does a large adsorbed molecule, far too high.", "search": "Each changed surface was searched with the potential PET-MAD-S 1.6, learned from r²SCAN without spin, with D3(BJ) added, in 144 to 624 relaxations from random starts, short hot dynamics, ligands placed anew and hops of anions. Only forms in which every ligand is whole and bonded to the reacting atom, and no other metal atom has moved by over 1.6 Å, were counted. Those counts include a deeper search, from new starts and with more moves of anions, for the surface with 2 CF₃COO on its Zn atom and 2 F fewer and the surface without its Zn atom and 2 F. The vacancy was also searched without the limit on moves. Molecules' shapes and spins were searched with the learned potential OrbMol-v2. DFT relaxed the lowest one or few of each, and its own lowest is given. A lower form may exist.", "crystal": "The bulk crystal is ZnF₂ in the space group P4_2/mnm, relaxed in r²SCAN+rVV10, with a 5×5×7 mesh of k-points."}, "known_errors": ["This sort missed our check against the temperatures at which chlorosilanes and TiCl₄ begin to etch fluoride powders, which tests only an order. Over 17 cases, the energy of an atom's whole removal from one flat face in r²SCAN+rVV10 put 28 of 38 like pairs (74%) in the measured order, where the mark was 75% and chance gives 50%. Those cases rest on seven slabs, and no other ligand or sort of surface was tested.", "A search with twice the effort and another seed led DFT to a form of one of the changed surfaces over 0.1 eV lower in 11 of 46 repeated cases (by up to 1.33 eV). Those repeats were made without any deeper search. On halides, slabs with 1.5 to 2.1 times the atoms changed 12 cases' energies by 0.076 eV on average (2.1% of their mean size), and by at most 0.22. VASP, on the same structures and where it found the same total moments, changed 26 cases' energies by 0.035 eV on average (1.3% of their mean size), and by at most 0.18. A finer k-mesh changed 24 cases' energies by 0.007 eV on average (0.2% of their mean size), and by at most 0.08.", "With two or more ligands on the atom, one search alone can miss a far lower form. ", "Molecules and crystals passed our check of the changes between like cases, against measured or tabulated enthalpies, which include the vibrations that these energies lack. r²SCAN+rVV10's mean errors, with their shares of the enthalpies' mean size, were 0.17 eV (5%) for 19 sublimations of halides, 0.10 eV (9%) for 13 gaseous dimers and adducts, 0.31 eV (33%) for 9 gas reactions that each exchange two to four F for Cl (half of it from InF₃ alone) and 0.33 eV (35%) for 4 reactions that form gaseous acetylacetonates. In the first two groups its values mostly lie above the enthalpies. On r²SCAN+rVV10's structures the four shares were 4, 8, 50 and 52% in HSE06-D3(BJ); 11, 10, 39 and 46% in rev-vdW-DF2; 43, 42, 41 and 53% in RPBE; 4, 5, 35 and 24% in ωB97M-V.", "Energies are electronic ones, extrapolated to no smearing, with no zero-point, thermal or entropy terms and no spin–orbit coupling. They hold for this slab and coverage, and the slab's size wasn't varied for this case.", "These are differences between minima. No barrier was calculated, nor any decomposition of the ligands, and each gas is the one written molecule, though some would condense or form larger ones."], "values": [{"quantity": "energy to take up the last ligand from its acid", "definition": "[the surface with 1 CF₃COO on its Zn atom and 1 F fewer] + CF₃COOH → [the surface with 2 CF₃COO on its Zn atom and 2 F fewer] + HF", "eV": {"r²SCAN+rVV10": -0.1, "HSE06-D3(BJ)": 0.1, "rev-vdW-DF2": 0.09, "RPBE": 0.96, "ωB97M-V": -0.08}, "agreement": "The 4 methods with dispersion disagree on the sign, and span 0.20 eV. RPBE, without dispersion, has the opposite sign to r²SCAN+rVV10."}, {"quantity": "energy for the atom to leave with its ligands", "definition": "[the surface with 2 CF₃COO on its Zn atom and 2 F fewer] → [the surface without its Zn atom and 2 F] + Zn(CF₃COO)₂", "eV": {"r²SCAN+rVV10": 4.3, "HSE06-D3(BJ)": 3.59, "rev-vdW-DF2": 3.21, "RPBE": 0.7, "ωB97M-V": 4.13}, "agreement": "The 4 methods with dispersion agree on the sign, and span 1.09 eV, or 25% of r²SCAN+rVV10's value. RPBE, without dispersion, has the same sign as r²SCAN+rVV10."}, {"quantity": "energy for the atom to leave as its plain halide", "definition": "[the starting surface] → [the surface without its Zn atom and 2 F] + ZnF₂", "eV": {"r²SCAN+rVV10": 4.03, "HSE06-D3(BJ)": 3.59, "rev-vdW-DF2": 3.09, "RPBE": 1.83, "ωB97M-V": 3.85}, "agreement": "The 4 methods with dispersion agree on the sign, and span 0.94 eV, or 23% of r²SCAN+rVV10's value. RPBE, without dispersion, has the same sign as r²SCAN+rVV10."}, {"quantity": "energy of the whole removal from this site", "definition": "[the starting surface] + 2 CF₃COOH → [the surface without its Zn atom and 2 F] + Zn(CF₃COO)₂ + 2 HF", "eV": {"r²SCAN+rVV10": 3.55, "HSE06-D3(BJ)": 3.11, "rev-vdW-DF2": 2.79, "RPBE": 1.68, "ωB97M-V": 3.38}, "agreement": "The 4 methods with dispersion agree on the sign, and span 0.76 eV, or 21% of r²SCAN+rVV10's value. RPBE, without dispersion, has the same sign as r²SCAN+rVV10."}, {"quantity": "energy of the vacancy's healing", "definition": "[the surface without its Zn atom and 2 F] → [the surface without its Zn atom and 2 F, with its other metal atoms free to change sites]", "eV": {"HSE06-D3(BJ)": -0.65, "rev-vdW-DF2": -0.64, "RPBE": -0.57, "ωB97M-V": -0.68}}, {"quantity": "energy of the whole removal from the bulk crystal", "definition": "[one Zn atom's share of the bulk crystal] + 2 CF₃COOH → Zn(CF₃COO)₂ + 2 HF", "eV": {"r²SCAN+rVV10": 2.37, "HSE06-D3(BJ)": 2.1, "rev-vdW-DF2": 1.86, "RPBE": 1.13, "ωB97M-V": 2.25}, "agreement": "The 4 methods with dispersion agree on the sign, and span 0.51 eV, or 22% of r²SCAN+rVV10's value. RPBE, without dispersion, has the same sign as r²SCAN+rVV10."}], "notes": ["In the search for the surface with 2 CF₃COO on its Zn atom and 2 F fewer, the learned potential met a form 0.53 eV below its own lowest, in which a ligand was no longer bonded to the reacting atom, and which DFT didn't calculate. That form was passed over, so the state may be metastable.", "The energies of leaving and removal are to the vacancy at the atom's own site. Adding the energy of healing gives them once its neighbours have moved."], "states": {"about": "All of these are r²SCAN+rVV10's, unless a key names another method. An atom's number is its place in the cell, and a bonded neighbour is any atom within about 1.3 times the sum of the covalent radii. A slab's gap and edges are those of the whole thin slab at its k-points, surface states and underside included, so they aren't the material's own. Where a molecule has no bound empty level, its LUMO is a state of its box. The dipole is the whole cell's, and is positive where its positive end is on top. Numbers differ from state to state. Positions are those of the reacting atom, its ligands and their bonded neighbours, or of the atoms around a vacancy, with the vacuum along +z.", "each": [{"state": "the starting surface", "formula": "Zn₄₈F₉₆", "bonded_neighbours_Å": {"Zn43": "F87 1.96, F100 2.00, F120 2.00, F97 2.00, F123 2.00"}, "bonds_that_tie_it_to_the_surface_Å": {"Zn43": [1.96, 2.0, 2.0, 2.0, 2.0]}, "bader_charges_e": {"Zn43": 1.52}, "gap_eV": {"r²SCAN+rVV10": 3.79, "HSE06-D3(BJ)": 5.55}, "band_edges_from_the_vacuum_eV": {"r²SCAN+rVV10": {"highest_filled": -8.34, "lowest_empty": -4.55}, "HSE06-D3(BJ)": {"highest_filled": -9.63, "lowest_empty": -4.08}}, "dipole_e_Å": -0.05, "positions_Å": "Zn43 9.98 6.24 13.81; F87 9.83 6.24 11.85; F97 11.22 4.68 13.87; F100 11.22 7.80 13.88; F120 8.77 4.68 14.12; F123 8.77 7.80 14.12"}, {"state": "the surface with 1 CF₃COO on its Zn atom and 1 F fewer", "formula": "Zn₄₈C₂O₂F₉₈", "other_starts_relaxed_by_dft_lie_higher_by_eV": [0.1, 0.37, 0.43], "bonded_neighbours_Å": {"Zn43": "O150 2.01, F87 2.04, F119 2.04, F122 2.04, F97 2.09, F99 2.10"}, "bonds_that_tie_it_to_the_surface_Å": {"Zn43": [2.04, 2.04, 2.04, 2.09, 2.1]}, "ligands'_bonds_to_metal_atoms_Å": ["CF₃COO: O144–Zn22 2.11, O144–Zn24 2.12, O150–Zn43 2.01"], "rise_from_its_starting_place_Å": 0.15, "bader_charges_e": {"Zn43": 1.51, "O144": -1.27, "O150": -1.21, "sum over the ligands": -0.72}, "gap_eV": {"r²SCAN+rVV10": 3.83, "HSE06-D3(BJ)": 5.59}, "dipole_e_Å": -0.07}, {"state": "the surface with 2 CF₃COO on its Zn atom and 2 F fewer", "formula": "Zn₄₈C₄O₄F₁₀₀", "other_starts_relaxed_by_dft_lie_higher_by_eV": [0.0, 0.15, 0.45], "bonded_neighbours_Å": {"Zn43": "F87 2.02, F97 2.05, F119 2.05, F99 2.06, O156 2.04, O143 2.08"}, "bonds_that_tie_it_to_the_surface_Å": {"Zn43": [2.02, 2.05, 2.05, 2.06]}, "ligands'_bonds_to_metal_atoms_Å": ["CF₃COO: O143–Zn38 2.17, O143–Zn43 2.08, O149–Zn44 2.00", "CF₃COO: O150–Zn22 2.11, O150–Zn24 2.11, O156–Zn43 2.04"], "rise_from_its_starting_place_Å": 0.13, "bader_charges_e": {"Zn43": 1.5, "O143": -1.27, "O149": -1.18, "O150": -1.27, "O156": -1.22, "sum over the ligands": -1.42}, "gap_eV": {"r²SCAN+rVV10": 3.85, "HSE06-D3(BJ)": 5.61}, "band_edges_from_the_vacuum_eV": {"r²SCAN+rVV10": {"highest_filled": -8.47, "lowest_empty": -4.62}, "HSE06-D3(BJ)": {"highest_filled": -9.77, "lowest_empty": -4.16}}, "dipole_e_Å": -0.12, "positions_Å": "Zn22 13.32 4.63 13.83; Zn24 13.29 7.84 13.82; Zn38 6.66 7.77 13.96; Zn43 10.12 6.16 13.94; Zn44 10.16 9.47 13.90; F87 9.80 6.23 11.94; F97 11.30 4.53 13.58; F99 11.27 7.83 13.57; F119 8.80 4.61 14.13; O143 8.72 7.55 14.60; C144 9.04 8.08 15.74; C145 8.52 7.43 17.05; F146 8.37 6.12 16.91; F147 9.39 7.66 18.03; F148 7.34 7.97 17.38; O149 9.77 9.07 15.82; O150 13.09 6.23 15.18; C151 12.15 6.19 16.04; C152 12.59 6.24 17.52; F153 12.68 7.53 17.88; F154 11.70 5.64 18.31; F155 13.78 5.67 17.69; O156 10.93 6.13 15.81"}, {"state": "CF₃COOH", "formula": "C₂HO₂F₃", "bonded_neighbours_Å": {"H1": "O2 0.97"}, "bader_charges_e": {"H1": 0.61, "O8": -1.18}}, {"state": "HF", "formula": "HF", "bonded_neighbours_Å": {"H1": "F2 0.92"}, "bader_charges_e": {"H1": 0.72, "F2": -0.72}}, {"state": "the surface without its Zn atom and 2 F", "formula": "Zn₄₇F₉₄", "other_starts_relaxed_by_dft_lie_higher_by_eV": [0.1, 0.11], "bonded_neighbours_Å": {"F86": "Zn15 1.92, Zn17 1.93", "F96": "Zn42 1.90, Zn22 1.92", "F99": "Zn24 1.90, Zn43 1.91", "F119": "Zn42 1.91, Zn36 1.92", "Zn43": "F128 1.88, F99 1.91, F90 1.99, F124 2.08, F102 2.10", "Zn36": "F131 1.91, F119 1.92, F121 1.96, F118 2.06, F120 2.14", "Zn38": "F128 1.93, F132 1.93, F131 1.95, F123 2.15, F122 2.17, F121 2.22", "Zn22": "F127 1.92, F96 1.92, F97 1.97, F94 2.00, F95 2.18"}, "gap_eV": {"r²SCAN+rVV10": 3.79, "HSE06-D3(BJ)": 5.56}, "dipole_e_Å": 0.13, "positions_Å": "Zn22 13.20 4.50 13.74; Zn36 6.74 4.86 13.82; Zn38 6.72 7.88 14.09; Zn43 10.00 9.27 13.84; F86 9.79 6.23 11.87; F96 11.29 4.52 13.95; F99 11.41 7.98 13.91; F119 8.34 4.06 14.52"}, {"state": "Zn(CF₃COO)₂", "formula": "ZnC₄O₄F₆", "bonded_neighbours_Å": {"Zn1": "O2 2.02, O15 2.02, O8 2.02, O9 2.02, C3 2.31, C10 2.31"}, "bader_charges_e": {"Zn1": 1.35, "O2": -1.2, "O8": -1.19, "O9": -1.2, "O15": -1.2}, "homo_lumo_gap_eV": {"r²SCAN+rVV10": 5.85, "HSE06-D3(BJ)": 7.31}, "positions_Å": "Zn1 9.46 7.75 10.47; O2 9.28 8.34 12.39; C3 8.22 7.65 12.41; C4 7.42 7.60 13.72; F5 8.15 6.97 14.65; F6 6.27 6.95 13.57; F7 7.16 8.83 14.15; O8 7.81 7.02 11.40; O9 9.77 8.71 8.71; C10 10.67 7.85 8.51; C11 11.45 7.87 7.18; F12 10.91 6.96 6.35; F13 11.39 9.06 6.60; F14 12.73 7.55 7.38; O15 10.93 6.95 9.35"}, {"state": "ZnF₂", "formula": "ZnF₂", "bonded_neighbours_Å": {"Zn1": "F3 1.71, F2 1.71"}, "bader_charges_e": {"Zn1": 1.36, "F3": -0.68}}, {"state": "the surface without its Zn atom and 2 F, with its other metal atoms free to change sites", "formula": "Zn₄₇F₉₄", "other_starts_relaxed_by_dft_lie_higher_by_eV": [0.11], "bonded_neighbours_Å": {"Zn38": "F122 1.93, F86 1.97, F96 2.01, F120 2.03, F131 2.03", "F86": "Zn38 1.97, Zn15 2.03, Zn17 2.03", "F96": "Zn42 1.98, Zn38 2.01, Zn22 2.12", "F120": "Zn24 2.03, Zn43 2.03, Zn38 2.03", "Zn43": "F122 1.93, F90 1.97, F101 2.01, F120 2.03, F123 2.03", "Zn42": "F82 1.96, F96 1.98, F115 2.00, F93 2.01, F131 2.02", "Zn24": "F128 1.94, F127 1.94, F120 2.03, F98 2.03, F99 2.14, F97 2.14", "Zn36": "F119 1.88, F130 1.91, F117 2.01, F118 2.07, F131 2.07"}, "gap_eV": {"r²SCAN+rVV10": 3.79, "HSE06-D3(BJ)": 5.55}, "dipole_e_Å": 0.3}]}, "run_times": ["r²SCAN+rVV10 relaxation in our DFT code, with the learned potential PET-MAD choosing the steps, 14 runs (141 to 156 atoms): 34 to 177 s each on 16 vCPUs (AMD EPYC, Intel Xeon).", "r²SCAN+rVV10 single point in our DFT code, with a search for lower electronic states, 14 runs (141 to 156 atoms): 64 to 364 s each on 16 vCPUs (AMD EPYC, AMD EPYC 9755, Intel Xeon, Intel Xeon 6975P-C).", "search for low forms with the learned potential PET-MAD and D3(BJ), 6 runs (141 to 156 atoms): 1,941 to 5,256 s each on 16 vCPUs (AMD EPYC, Intel Xeon).", "search for low forms with the learned potential PET-MAD and D3(BJ), 2 runs (141 to 144 atoms): 1,988 to 2,667 s each on 32 vCPUs (AMD EPYC, Intel Xeon).", "rev-vdW-DF2 single point in our DFT code, with a search for lower electronic states, 5 runs (141 to 156 atoms): 45 to 163 s each on 16 vCPUs (AMD EPYC, AMD EPYC 9755, Intel Xeon).", "RPBE single point in our DFT code, with a search for lower electronic states, 5 runs (141 to 156 atoms): 33 to 97 s each on 16 vCPUs (AMD EPYC, AMD EPYC 9755, Intel Xeon).", "HSE06-D3(BJ) single point in our DFT code, with a search for lower electronic states, 2 runs (141 to 144 atoms): 16 to 18 s each on one H200.", "ωB97M-V single point in our DFT code, with a search for lower electronic states, 2 runs (141 to 144 atoms): 42 to 44 s each on one H200.", "HSE06-D3(BJ) single point in our DFT code, with a search for lower electronic states, 3 runs (141 to 156 atoms): 18 to 19 s each on one H100.", "ωB97M-V single point in our DFT code, with a search for lower electronic states, 3 runs (141 to 156 atoms): 42 to 44 s each on one H100.", "search for a molecule's low forms with the learned potential OrbMol-v2, 4 runs (2 to 15 atoms): 10 to 22 s each on 8 vCPUs (AMD EPYC, Intel Xeon).", "r²SCAN+rVV10 relaxation of a molecule in our DFT code, with the learned potential OrbMol-v2 choosing the steps, 4 runs (2 to 15 atoms): 12 to 34 s each on 16 vCPUs (AMD EPYC).", "r²SCAN+rVV10 single point of a molecule in our DFT code, with a search for lower electronic states, 3 runs (2 to 8 atoms): 30 to 38 s each on 8 vCPUs (AMD EPYC).", "rev-vdW-DF2 single point of a molecule in our DFT code, with a search for lower electronic states, 3 runs (2 to 8 atoms): 16 to 27 s each on 8 vCPUs (AMD EPYC).", "RPBE single point of a molecule in our DFT code, with a search for lower electronic states, 3 runs (2 to 8 atoms): 9 to 14 s each on 8 vCPUs (AMD EPYC).", "HSE06-D3(BJ) single point of a molecule in our DFT code, with a search for lower electronic states, 2 runs (8 to 15 atoms): 14 to 15 s each on one H200.", "ωB97M-V single point of a molecule in our DFT code, with a search for lower electronic states, 2 runs (8 to 15 atoms): 19 s each on one H200.", "HSE06-D3(BJ) single point of a molecule in our DFT code, with a search for lower electronic states, 2 runs (2 to 3 atoms): 19 to 22 s each on 8 vCPUs (AMD EPYC).", "ωB97M-V single point of a molecule in our DFT code, with a search for lower electronic states, 2 runs (2 to 3 atoms): 60 to 66 s each on 8 vCPUs (AMD EPYC).", "r²SCAN+rVV10 single point of a molecule in our DFT code, with a search for lower electronic states (15 atoms): 42 s on 16 vCPUs (AMD EPYC).", "rev-vdW-DF2 single point of a molecule in our DFT code, with a search for lower electronic states (15 atoms): 24 s on 16 vCPUs (AMD EPYC).", "RPBE single point of a molecule in our DFT code, with a search for lower electronic states (15 atoms): 23 s on 16 vCPUs (AMD EPYC).", "r²SCAN+rVV10 single point of the bulk crystal in our DFT code, with a search for lower electronic states (6 atoms): 3 s on 16 vCPUs (AMD EPYC).", "rev-vdW-DF2 single point of the bulk crystal in our DFT code, with a search for lower electronic states (6 atoms): 4 s on 16 vCPUs (AMD EPYC).", "RPBE single point of the bulk crystal in our DFT code, with a search for lower electronic states (6 atoms): 3 s on 16 vCPUs (AMD EPYC).", "HSE06-D3(BJ) single point of the bulk crystal in our DFT code, with a search for lower electronic states (6 atoms): 47 s on 16 vCPUs (AMD EPYC).", "ωB97M-V single point of the bulk crystal in our DFT code, with a search for lower electronic states (6 atoms): 15 s on one H200."]}